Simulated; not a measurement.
{"material": "amorphous Hf₆₂Si₃₈ oxynitride with 27% N", "nominal_atomic_percent": {"Hf": 22.45, "N": 17.22, "O": 46.57, "Si": 13.76}, "how_its_cells_were_made": "The learned potential PET-MAD-S 1.6 cooled 6 melts of about 101 atoms (starting temperature 4200 to 4500 K) at 92 to 98 K/ps, with its pressure corrected to DFT's, to 45% of their starting temperature, and then to 300 K in a few ps. VASP, in r²SCAN+rVV10 without spin, then relaxed each glass's atoms and volume at 0 K. Springs kept the hot anions from pairing. So fast a quench leaves more disorder than a real glass has, and the composition may really crystallise or unmix.", "cell": "Number 1 of 6. One cell's values scatter about the glass's.", "atoms_in_the_cell": {"Hf": 23, "N": 18, "O": 47, "Si": 14}, "structure": {"method": "A learned potential's quench, last relaxed in r²SCAN+rVV10 by our DFT code.", "cubic_cell_side_angstrom": 10.834, "positions_angstrom": {"Hf": [[1.14, 9.9, 7.53], [6.85, 10.56, 8.18], [8.09, 3.35, 10.8], [0.4, 4.31, 10.59], [2.4, 5.0, 2.11], [5.92, 2.02, 5.36], [10.11, 0.81, 10.45], [3.78, 7.95, 8.96], [5.0, 2.82, 1.82], [9.16, 5.83, 8.54], [4.51, 9.21, 5.79], [3.24, 6.24, 5.63], [8.22, 8.56, 0.07], [0.33, 2.02, 5.28], [10.49, 9.39, 2.33], [5.54, 9.98, 1.12], [3.9, 4.68, 9.4], [7.98, 0.97, 2.41], [5.02, 6.79, 1.14], [2.37, 10.32, 0.08], [0.12, 5.31, 5.03], [3.03, 8.7, 2.73], [7.06, 7.95, 3.29]], "N": [[1.27, 0.32, 5.92], [6.08, 10.63, 5.74], [4.59, 4.96, 2.17], [9.75, 2.19, 6.77], [9.72, 3.46, 4.53], [2.97, 4.66, 7.54], [1.13, 1.04, 0.64], [7.18, 3.35, 6.36], [5.19, 8.49, 2.59], [0.22, 5.21, 8.78], [8.47, 10.52, 6.87], [1.47, 3.5, 5.79], [3.87, 7.6, 7.0], [9.26, 5.18, 0.18], [5.92, 3.15, 3.61], [0.49, 3.39, 2.12], [10.76, 0.24, 8.58], [8.54, 9.14, 4.53]], "O": [[4.87, 6.3, 9.98], [2.97, 2.73, 2.07], [2.48, 4.24, 10.8], [2.48, 6.44, 9.13], [1.39, 9.0, 1.34], [3.83, 0.5, 9.89], [8.49, 3.1, 2.11], [10.16, 7.09, 4.73], [9.86, 0.37, 2.68], [9.76, 5.35, 2.89], [6.21, 8.56, 7.84], [7.86, 4.26, 8.86], [0.71, 5.95, 1.12], [8.3, 1.08, 8.91], [10.04, 2.82, 10.13], [8.44, 7.45, 6.73], [3.37, 7.86, 4.52], [4.38, 8.67, 10.82], [10.68, 8.75, 6.64], [5.49, 1.16, 8.0], [2.1, 9.14, 9.22], [9.82, 9.77, 0.37], [1.19, 9.44, 3.75], [3.57, 10.45, 1.68], [9.42, 4.94, 6.58], [7.52, 9.74, 2.0], [8.82, 7.57, 9.37], [6.82, 9.84, 10.19], [1.24, 6.3, 6.51], [6.62, 5.92, 7.39], [4.1, 2.57, 5.86], [6.96, 7.34, 1.06], [1.86, 5.57, 3.95], [8.3, 1.34, 0.48], [2.86, 2.05, 8.01], [6.78, 5.96, 3.39], [1.48, 1.21, 3.49], [5.34, 3.8, 8.4], [3.04, 6.94, 1.74], [6.19, 7.83, 5.34], [3.56, 10.33, 7.4], [5.91, 0.99, 1.88], [3.47, 10.37, 4.39], [7.82, 1.08, 4.47], [9.45, 7.64, 1.77], [4.78, 5.23, 4.97], [6.11, 3.43, 0.28]], "Si": [[8.87, 3.45, 6.07], [1.9, 10.74, 4.45], [6.67, 4.28, 7.69], [9.94, 6.11, 1.44], [6.8, 7.43, 6.8], [5.59, 4.85, 3.62], [2.84, 3.13, 6.72], [9.49, 8.23, 5.67], [9.4, 0.84, 7.69], [3.93, 0.85, 8.31], [1.48, 2.0, 2.0], [7.76, 10.48, 5.34], [9.8, 3.7, 2.85], [1.61, 5.64, 7.96]]}}, "density": {"method": "The volume that VASP's r²SCAN+rVV10 gave after the learned potential's quench.", "known_error": "It was 4% from the measured density (root mean square) in 45 oxide glasses and dense films.", "g_per_cm3": 7.19}, "thermal_conductivity": {"method": "Calculated by the harmonic theory of Allen and Feldman, in r²SCAN+rVV10 without spin, by our plane-wave PAW DFT code. That relaxed the cell's atoms again at its volume, to 0.003 eV/Å, and found its force constants by perturbation theory, at 500 eV and Γ. They were interpolated to 4×4×4 wavevectors, with the long-ranged forces of the Born charges. A mode's diffusivity sums its couplings to the others by the heat flux, and we gave that sum's delta function a Gaussian's standard deviation of 1.3 meV, which is four spacings of the lower half of the modes. The modes have Bose–Einstein statistics, and the structure is frozen at every temperature. Anharmonicity, the long free paths of sound waves, any electrons' heat and a film's interfaces are left out.", "known_error": "It usually reads low, and it failed its check on films. For about 55 bulk oxide glasses at room temperature, it gave a median 0.8 of the measured value, and 0.65 to 1.1 for eight in ten. About a quarter of those were measured as diffusivities, which we multiplied by our own heat capacities. For 19 oxide and nitride films the median was 0.8 too, but that range was 0.5 to 1.6, and it predicted the changes between one laboratory's films no better than assuming none. In–Zn and In–Ga–Zn oxides read 0.45 to 0.75, and no oxide of Hf or Zr could be checked. Other temperatures are nearly unchecked, and the cold values can be much lower still, as Si₃N₄'s was at 100 K.", "at_300_k_w_per_m_k": 0.686, "along_x_y_and_z_at_300_k_w_per_m_k": [0.671, 0.716, 0.669], "by_temperature_w_per_m_k": {"100 K": 0.336, "150 K": 0.46, "200 K": 0.556, "250 K": 0.63, "300 K": 0.686, "400 K": 0.76, "500 K": 0.805, "600 K": 0.834}}, "dielectric_response": {"method": "Perturbation theory in r²SCAN+rVV10 by our DFT code, on a shifted 2×2×2 mesh, with the ions' part from the harmonic modes at Γ. One soft mode can dominate that part in a cell.", "known_error": "These weren't themselves checked against measurements. In 356 oxide cells both constants were a median 2% above those of a method in VASP, whose static constant erred by about 25% against measured oxides. That one was 1.6 to 1.8 times too high for five of nine films with much La or Zr, and only 0.4 to 0.6 of the four highest measured constants, those of Nb₂O₅, SrTa₂O₆, LaLuO₃ and a bismuth borate.", "electronic_dielectric_constant": 4.22, "static_dielectric_constant": 17.3, "mean_born_charges_e": {"Hf": 4.76, "N": -2.69, "O": -2.33, "Si": 3.45}}, "run_times": ["r²SCAN+rVV10 relaxation, perturbation theory with a field and Allen–Feldman sums in our DFT code (102 atoms): 611 s on 16 vCPUs (AMD EPYC)."]}